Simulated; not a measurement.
{"formula": "Ba2SnSb2", "space_group": "Cmc2_1", "property": "electric field gradients and quadrupole couplings", "method": {"name": "r²SCAN+rVV10", "program": "dft", "known_error": "In our tests on 74 crystals, 83 quadrupole couplings of various elements lay typically 10% from the measured ones, and within 25% four times in five, though small ones can be far off."}, "notes": ["The gradients are for atoms at rest. Vzz is the tensor's principal value of largest size. A coupling is the size of eQVzz/h, for the isotope's tabulated quadrupole moment Q (Stone, IAEA, INDC(NDS)-0833, 2021). A site's number counts its element's sites in the structure's order.", "Spin–orbit coupling is left out, which can move the gradients at and beside Sn and Sb. In our tests it moved some heavy elements' by next to nothing, and Bi's in Bi₂Se₃ by over half."], "caution": "The crystal's structure or ground state is in some doubt; see the notes after the results.", "structure": {"cell": {"a": 4.597, "b": 22.332, "c": 7.39}, "sites": [["Ba", "4a", 0, 0.033, 0], ["Ba", "4a", 0, 0.1961, 0.3163], ["Sn", "4a", 0, 0.3924, 0.2031], ["Sb", "4a", 0, 0.1843, 0.7979], ["Sb", "4a", 0, 0.4197, 0.8265]], "relaxed_in": "r²SCAN+rVV10", "starting_structure": "a calculated one from the Alexandria database"}, "values": {"sites": {"Ba1": {"Vzz_1e21_V_per_m2": 10.4, "asymmetry": 0.1, "isotope": "137Ba", "quadrupole_coupling_size_MHz": 59.1, "highest_NQR_line_MHz": 29.6}, "Ba2": {"Vzz_1e21_V_per_m2": 1.83, "asymmetry": 0.63, "isotope": "137Ba", "quadrupole_coupling_size_MHz": 10.5, "highest_NQR_line_MHz": 5.57}, "Sn": {"Vzz_1e21_V_per_m2": -13.9, "asymmetry": 0.04}, "Sb1": {"Vzz_1e21_V_per_m2": -27.5, "asymmetry": 0.54, "Vzz_axis": "at 87° to its shortest bond (to Sn)", "isotope": "121Sb", "quadrupole_coupling_size_MHz": 361, "highest_NQR_line_MHz": 103}, "Sb2": {"Vzz_1e21_V_per_m2": 26.5, "asymmetry": 0.17, "Vzz_axis": "towards a neighbouring Sn", "isotope": "121Sb", "quadrupole_coupling_size_MHz": 348, "highest_NQR_line_MHz": 104}}}, "ground_state": {"method": "r²SCAN+rVV10", "program": "dft", "energy_above_hull_meV_per_atom": 3, "magnetic_order": "none"}, "notes_on_the_results": {"notes": ["By Löwdin's projections, Sb1's p orbital along the axis of Vzz holds 1.45 electrons, and the two across it 1.12 each on average; Sb2's p orbital along the axis of Vzz holds 1.07 electrons, and the two across it 1.37 each on average. These counts move charge from anions to cations, so they compare only between sites with like neighbours, and to about 0.03 electron. In our tests such counts followed large changes of a gradient, but not always those of about 10%.", "The remaining notes are on the crystal's structure and ground state.", "In r²SCAN+rVV10, a gap as narrow as this crystal's is often half the real one, or less."]}, "run_times": {"this_property": ["r²SCAN+rVV10 single point with electric field gradients (10 atoms, 135 k-points): 36 s on 4 vCPUs (AMD EPYC).", "r²SCAN+rVV10 single point (10 atoms, 135 k-points): 50 s on 4 vCPUs (AMD EPYC).", "Together these used 5.7 vCPU-minutes."]}}